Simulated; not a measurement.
{"formula": "HfCo", "space_group": "Immm", "property": "electric field gradients and quadrupole couplings", "method": {"name": "r²SCAN", "program": "dft", "known_error": "In our tests on 74 crystals, none a known magnet or with a U, 83 quadrupole couplings lay typically 10% from the measured ones, but small ones can be far off, and in four salts with nearly degenerate d orbitals Fe's Mössbauer splittings were mostly 1.6 to 3 times too large."}, "notes": ["The gradients are for atoms at rest. Vzz is the tensor's principal value of largest size. A coupling is the size of eQVzz/h, for the isotope's tabulated quadrupole moment Q (Stone, IAEA, INDC(NDS)-0833, 2021). A site's number counts its element's sites in the structure's order.", "Spin–orbit coupling is left out, which can move the gradients at and beside Hf. In our tests it moved some heavy elements' by next to nothing, and Bi's in Bi₂Se₃ by over half.", "The gradients are those of the magnetic state, whose order, uneven filling of the orbitals or slight distortion can give a site a gradient or an asymmetry that the structure's symmetry forbids. Where it makes a site's atoms differ, the largest is given. An NQR line leaves out the hyperfine field of that order, which would split it.", "The remaining notes are on the crystal's structure and ground state.", "r²SCAN puts the magnetic metals Cr, Fe and Co too low in energy beside many of their compounds, so one that has been made can seem unstable, most of all where that element is among its competing phases.", "r²SCAN can give a metal moments that are too large, or that the real one lacks, and can choose the wrong order."], "caution": "Some of these results are doubtful; see the notes after them.", "structure": {"cell": {"a": 3.157, "b": 4.212, "c": 14.205}, "sites": [["Hf", "2a", 0, 0, 0], ["Hf", "4j", 0.5, 0, 0.3262], ["Co", "2c", 0.5, 0.5, 0], ["Co", "4j", 0.5, 0, 0.143]], "relaxed_in": "r²SCAN", "starting_structure": "a calculated one from the Alexandria database"}, "values": {"sites": {"Hf1": {"Vzz_1e21_V_per_m2": -5.36, "asymmetry": 1.0, "isotope": "177Hf", "quadrupole_coupling_size_MHz": 437, "highest_NQR_line_MHz": 83.6}, "Hf2": {"Vzz_1e21_V_per_m2": -4.3, "asymmetry": 0.29, "isotope": "177Hf", "quadrupole_coupling_size_MHz": 350, "highest_NQR_line_MHz": 74.4}, "Co1": {"Vzz_1e21_V_per_m2": -3.88, "asymmetry": 0.15, "Vzz_axis": "along c", "isotope": "59Co", "quadrupole_coupling_size_MHz": 39.5, "highest_NQR_line_MHz": 8.44}, "Co2": {"Vzz_1e21_V_per_m2": 4.28, "asymmetry": 0.28, "Vzz_axis": "along a", "isotope": "59Co", "quadrupole_coupling_size_MHz": 43.5, "highest_NQR_line_MHz": 9.25}}}, "ground_state": {"method": "r²SCAN", "program": "dft", "energy_above_hull_meV_per_atom": 109, "magnetic_order": "antiferromagnetic"}, "notes_on_the_results": {"notes": ["By Löwdin's projections, Co1's d orbitals hold 7.84 electrons, and dxy + dx²−y² − (dxz + dyz)/2 − dz² is −0.02, with z along the axis of Vzz; Co2's d orbitals hold 7.91 electrons, and dxy + dx²−y² − (dxz + dyz)/2 − dz² is +0.06, with z along the axis of Vzz. These counts move charge from anions to cations, so they compare only between sites with like neighbours, and to about 0.03 electron. A positive imbalance makes Vzz more positive, but uneven p orbitals, which aren't counted, often outweigh it.", "At Hf1 and Hf2, a coarser mesh of k-points may change the gradient by up to a quarter, or by 0.04 × 10²¹ V/m² where it is small.", "Where the asymmetry is near 1, Vzz's sign and axis say little.", "The remaining notes are on the crystal's structure and ground state.", "The crystal lies 109 meV per atom above another structure of this formula, a measured one (COD 1525530) in space group Pm-3m."]}, "run_times": {"this_property": ["r²SCAN single point with electric field gradients, 2 runs (12 atoms, spin-polarised): 78 s (468 k-points) and 3.1 min (990 k-points) on 16 vCPUs (Intel Xeon).", "r²SCAN single point (12 atoms, 480 k-points, spin-polarised): 1.9 min on 16 vCPUs (Intel Xeon).", "Together these used 1.7 vCPU-hours."]}}